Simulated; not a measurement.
{"formula": "K2Ca4USi4O16", "space_group": "P-1", "property": "elastic stiffness", "method": {"name": "r²SCAN, from the stresses under strains of about 1% with the atoms relaxed, at 0 K", "program": "dft", "known_error": "In our tests of r²SCAN on semiconductors and insulators without moments, the bulk modulus was typically 6% from the measured one (167 crystals), and the shear modulus 4%, mostly too high (57)."}, "notes": ["The constants are the independent ones, in Voigt's notation, with x along a and y in the plane of a and b.", "The first three moduli are a polycrystal's, as Hill's means of Reuss's and Voigt's bounds, and they give the sound speeds and the Debye temperature. The hydrostatic bulk modulus is a single crystal's, in the limit of zero pressure. The minimum conductivity is Cahill's estimate of what vibrations alone would carry in the same solid fully disordered, at high temperature, and isn't the crystal's.", "An elastically stable crystal can still have unstable vibrations.", "The values leave out spin–orbit coupling.", "The remaining notes are on the crystal's structure and ground state.", "Where empty 5f levels set the gap, that in r²SCAN can be far narrower than a hybrid functional's, and we haven't tested it against measurement.", "With spin–orbit coupling a gap in r²SCAN is usually too narrow, so it needn't be nearer the real one than the gap without."], "values": {"bulk_modulus_GPa": 76.1, "shear_modulus_GPa": 38.5, "young_modulus_GPa": 98.9, "poisson_ratio": 0.28, "elastically_stable": true, "elastic_constants_GPa": {"C11": 135, "C12": 48.1, "C13": 30.5, "C22": 147, "C23": 51.2, "C33": 147, "C44": 43.2, "C55": 20.9, "C66": 46.9, "C14": -6.5, "C15": -0.2, "C16": -6.1, "C24": 11.8, "C25": 6.6, "C26": 5.3, "C34": 1.3, "C35": -4.2, "C36": 7.6, "C45": 7.7, "C46": -1.7, "C56": -3.1}, "density_g_per_cm3": 3.59, "hydrostatic_bulk_modulus_GPa": 75.7, "bulk_modulus_bounds_GPa": [75.7, 76.5], "shear_modulus_bounds_GPa": [34.9, 42.1], "universal_anisotropy_index": 1.0, "bulk_over_shear_modulus": 1.97, "young_moduli_along_x_y_z_GPa": [113, 112, 125], "linear_compressibilities_along_x_y_z_per_TPa": [5.07, 3.62, 4.52], "longitudinal_sound_speed_km_per_s": 5.96, "transverse_sound_speed_km_per_s": 3.28, "mean_sound_speed_km_per_s": 3.65, "debye_temperature_K": 446, "minimum_lattice_thermal_conductivity_W_per_m_K": 1.2}, "structure": {"cell": {"a": 6.644, "b": 6.693, "c": 9.689, "alpha": 98.32, "beta": 93.77, "gamma": 112.22}, "sites": [["K", "2i", 0.3287, 0.6811, 0.9578], ["Ca", "2i", 0.2257, 0.9676, 0.3878], ["Ca", "2i", 0.2592, 0.5148, 0.5725], ["U", "1a", 0, 0, 0], ["Si", "2i", 0.2445, 0.4787, 0.2648], ["Si", "2i", 0.3268, 0.0827, 0.7116], ["O", "2i", 0.0797, 0.5533, 0.3545], ["O", "2i", 0.1433, 0.3491, 0.1043], ["O", "2i", 0.1608, 0.9293, 0.1354], ["O", "2i", 0.1625, 0.155, 0.6202], ["O", "2i", 0.257, 0.0207, 0.8631], ["O", "2i", 0.3527, 0.3564, 0.3605], ["O", "2i", 0.3748, 0.8942, 0.6125], ["O", "2i", 0.439, 0.7046, 0.2384]], "relaxed_in": "r²SCAN", "starting_structure": "a measured one from the Crystallography Open Database"}, "ground_state": {"method": "r²SCAN", "program": "dft", "energy_above_hull_meV_per_atom": 3, "magnetic_order": "none"}, "run_times": {"this_property": ["r²SCAN relaxation in a fixed cell for the elastic constants, 4 runs (27 atoms, 60 k-points): from 73 s to 2.5 min (both of those: 10 steps) on 16 vCPUs (AMD EPYC), summing to 6.6 min.", "r²SCAN relaxation in a fixed cell for the elastic constants, 9 runs (27 atoms, 60 k-points): from 4.1 min (9 steps) to 25 min (12 steps) on 4 vCPUs, summing to 97 min.", "Together these used 8.2 vCPU-hours."]}}